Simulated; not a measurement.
{"formula": "VRuRhGa", "space_group": "P4mm", "property": "orbital make-up of the electronic states", "method": {"name": "r²SCAN, with Löwdin's projections of the states", "program": "our DFT code", "known_error": "In our tests on 61 crystals, our DFT code and VASP agreed within 0.05 eV on a centre and 1 point on a share nine times in ten, but another choice of orbitals often changes a share by 10 to 60% of itself, and typically moves a centre by 0.1 eV, or by 0.3 for an early metal's d and 0.7 for a metal's p."}, "notes": ["Our DFT code projects the states on free atoms' orbitals, made orthogonal by Löwdin's method, and our own script averages over energy, so counts and shares are approximate.", "A shell's centre is the mean energy of the middle 80% of its filled states, over all its element's atoms, and its marks are the means around their 10% and 90% points. Its count includes its share of the bonds, so a formally empty shell has one too.", "Energies are from the Fermi level, and states are counted down to −12 eV, or −17 for V 3d, Ga 4s and Ga 4p. A shell may have gaps between its marks, so its centre is a mean and needn't be a level. Weight in a distant band can pull a mark far out, and the centre too.", "Densities of states are of both spins, and are converged to about 5%, except beside narrow peaks and in dips. Those at the Fermi level are averaged over about 0.1 eV, so beside a steep edge they take in its tail.", "The rest of the states lies in shells that aren't named, such as most elements' outer s, or in no orbital, as between the atoms. Most metals' empty p shells aren't projected on, so their neighbours' counts and shares take in part of that weight.", "The remaining notes are on the crystal's structure and ground state.", "r²SCAN can give a metal moments that are too large, or that the real one lacks, and can choose the wrong order."], "caution": "The crystal's structure or ground state is in some doubt; see the notes after the results.", "structure": {"cell": {"a": 3.013, "c": 5.955}, "sites": [["V", "1a", 0, 0, 0], ["Ru", "1b", 0.5, 0.5, 0.2386], ["Rh", "1b", 0.5, 0.5, 0.7385], ["Ga", "1a", 0, 0, 0.4924]], "relaxed_in": "r²SCAN", "starting_structure": "a calculated one from the Alexandria database"}, "values": {"filled_shells": {"V 3d": {"electrons_per_atom": 3.7, "centre_eV": -2.65, "lower_mark_eV": -4.9, "upper_mark_eV": -0.3}, "Ru 4d": {"electrons_per_atom": 7.4, "centre_eV": -3.15, "lower_mark_eV": -5.3, "upper_mark_eV": -1.5}, "Rh 4d": {"electrons_per_atom": 8.3, "centre_eV": -3.43, "lower_mark_eV": -5.3, "upper_mark_eV": -1.5}, "Ga 4s": {"electrons_per_atom": 1.0, "centre_eV": -8.07, "lower_mark_eV": -10.2, "upper_mark_eV": -3.7}, "Ga 4p": {"electrons_per_atom": 2.2, "centre_eV": -4.49, "lower_mark_eV": -8.0, "upper_mark_eV": -1.6}}, "states_at_the_fermi_level_per_eV_per_atom": 0.63, "mean_states_per_eV_per_atom_in_ranges_from_the_fermi_level": {"−1.5 to 0 eV": 0.47, "−0.3 to 0 eV": 0.59, "0 to 0.3 eV": 0.69, "0 to 1.5 eV": 1.11}, "shares_at_the_fermi_level_percent": {"V 3d": 54, "Rh 4d": 20, "Ru 4d": 18, "Ga 4p": 3, "Ga 4s": 1, "the rest": 3}, "states_at_the_fermi_level_per_eV_per_atom_of_its_element": {"V 3d": 1.37, "Ru 4d": 0.46, "Rh 4d": 0.51, "Ga 4s": 0.017, "Ga 4p": 0.08}}, "ground_state": {"method": "r²SCAN", "program": "our DFT code", "energy_above_hull_meV_per_atom": 72, "magnetic_order": "ferromagnetic", "kind_of_order_is_decided_in_this_method": false}, "notes_on_the_results": {"notes": ["Within 1.5 eV of the Fermi level the density of states, per eV and atom and averaged over about 0.1 eV, is highest (1.42) at +0.45 eV. Within 1.5 eV of the Fermi level it is lowest (0.20) at −0.85 eV.", "The remaining notes are on the crystal's structure and ground state.", "The magnetic order is undecided, since the lowest states are too close to rank with confidence."]}, "run_times": {"this_property": ["Our DFT code, r²SCAN single point with density of states (4 atoms, 864 k-points, 5,324-point k-mesh for the density of states, spin-polarised): 55 s on 4 vCPUs (AMD EPYC)."]}}